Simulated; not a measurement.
{"formula": "Mo2SeS3", "space_group": "P-6m2", "property": "spin–orbit splittings at the band edges", "method": {"name": "r²SCAN with spin–orbit coupling", "program": "dft", "known_error": "In our tests on 11 semiconductors with no atom heavier than tellurium, r²SCAN's split-off energies were typically 5% under the measured ones (in Carrier and Wei, arXiv:cond-mat/0403409), while its gaps are usually too narrow, and its spin splittings have had only one test against measurement (Sakano et al., arXiv:1205.3005)."}, "notes": ["The bands, and so the gap, were made self-consistent with spin–orbit coupling, with no atom moved.", "Coordinates of k are in the reciprocal axes of the conventional cell."], "caution": "The crystal's structure or ground state is in some doubt; see the notes after the results.", "values": {"r²SCAN_gap_without_the_coupling_eV": 0.87, "r²SCAN_gap_with_the_coupling_eV": 0.86, "valence_top_at": "Γ", "conduction_bottom_at": "near k = (0.33, 0.33, 0.42)", "valence_spin_splitting_meV": 0, "valence_spin_splitting_coefficient_α_eV_Å": "under 0.05", "conduction_spin_splitting_meV": 2}, "measured": ["Measured on Mo2SeS3 (alloy, P63/mmc): optical gap 1.79 eV (1 layer, photoluminescence)."], "structure": {"cell": {"a": 3.204, "c": 25.206}, "sites": [["Mo", "1a", 0, 0, 0], ["Mo", "1b", 0, 0, 0.5], ["Mo", "2h", "1/3", "2/3", 0.2456], ["Se", "2h", "1/3", "2/3", 0.4328], ["S", "2g", 0, 0, 0.1843], ["S", "2g", 0, 0, 0.307], ["S", "2h", "1/3", "2/3", 0.0613]], "relaxed_in": "r²SCAN+rVV10", "starting_structure": "a calculated one from the Alexandria database"}, "ground_state": {"method": "r²SCAN+rVV10", "program": "dft", "energy_above_hull_meV_per_atom": 9, "magnetic_order": "none"}, "notes_on_the_results": {"notes": ["Without the coupling, the valence edge at Γ has three levels within 282 meV. With it, the second pair of levels there lies 257 meV lower than the first, and the third 278 meV lower. The closest fit to one threefold level has a split-off energy of under 1 meV. That doesn't count as a value, since the fit misses one of the levels by 4.5 meV.", "Without the coupling, the conduction edge at K has three levels within 1.7 meV. With it, the second pair of levels there lies 1.7 meV higher than the first, and the third 3.7 meV higher. The closest fit to one threefold level has a split-off energy of 2.7 meV. That doesn't count as a value, since unrelated levels can fit so small an energy by chance.", "Spins at the valence edge: the band's two branches lie within 1 meV of each other. Near Γ they have no splitting that is linear in k, or one with a coefficient under 0.05 eV Å.", "Spins at the conduction edge: the next level's spin isn't opposed to the edge's. The edge and the nearest level with an opposed spin lie 1.6 meV apart. The edge is a valley away from the k-points at which time reversal makes them meet, so it has no linear coefficient.", "The remaining notes are on the crystal's structure and ground state.", "The crystal's relaxation began in space group P3m1 with 12 atoms in the primitive cell, and ended within 0.03 Å of the higher symmetry of space group P-6m2.", "At its size, the gap in r²SCAN+rVV10 is typically 20 to 40% too narrow, by our tests, and can be under half the real one."]}, "run_times": {"this_property": ["r²SCAN single point, 2 runs (12 atoms): 6 s (49 k-points) and 17 s (288 k-points) on 4 vCPUs (AMD EPYC).", "r²SCAN single point with band energies (12 atoms, 200 k-points, bands at 91 k-points): 9 s on 16 vCPUs (AMD EPYC).", "r²SCAN single point with band energies (12 atoms, 200 k-points, bands at 13 k-points): 15 s on 4 vCPUs (AMD EPYC).", "r²SCAN+SOC single point with band energies (12 atoms, 162 k-points, with a search for the band edges over many further k-points): 29 s on 16 vCPUs (AMD EPYC).", "Together these used 13 vCPU-minutes."]}}